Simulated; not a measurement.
{"title": "HBr turning OH into H₂O, on TiN(111), with a full layer of O in the places of the next N, and H on one O in three", "sort": "an anion's removal by an acid", "process": "chemical etching, by neutral molecules or atoms in a vacuum, with no ions, light or solvent", "equation": "*Ti + *OH + HBr(g) → *Ti–Br + H₂O(g)", "notation": "A star marks an atom that is bound to the rest of the solid, a dot a dangling bond, and (g) one molecule or atom in the gas.", "surface": "TiN(111), with a full layer of O in the places of the next N, and H on one O in three.", "molecules": ["HBr, hydrogen bromide"], "series": [{"series": "A molecule parts over two of the surface's atoms (the proton's relay: none; the surface: TiN(111), with a full layer of O in the places of the next N, and H on one O in three; the atoms to which its halves are drawn: Ti and OH)", "what_changes": "the etchant", "here": "HBr"}, {"series": "A molecule parts over two of the surface's atoms (the etchant: HBr; the proton's relay: none; the atoms to which its halves are drawn: a cation and OH)", "what_changes": "the surface and its site", "here": "TiN(111), with a full layer of O in the places of the next N, and H on one O in three; Ti and OH"}], "method": {"slab": "The slab was cut from the bulk crystal, with 7 atomic layers, of which 4 are Ti. The lowest 3 are held at the bulk's places. A held layer of O covers its back. For this record DFT relaxed all but the 48 held atoms of the slab's 112 (Ti₄₈N₃₆H₄O₂₄), in a periodic cell of 10.35 by 10.35 Å at 120° (0.93 nm²) that is 25 Å high.", "dft": "Plane-wave PAW DFT, with a cutoff of 540 eV (around which the plane waves fade out), a 3×3 mesh of k-points shifted from Γ by 0.5 and 0.5 of a step, Gaussian smearing of 0.2 eV and a dipole correction. Each gas is one molecule in a box, at the same cutoff. Structures were converged on r²SCAN+rVV10's own forces, to 0.03 eV/Å unless a doubt says otherwise, by our optimiser, in which a learned potential only chooses the next point. Each energy is then a single point with a search for lower electronic states, magnetic ones included. The values in rev-vdW-DF2 and RPBE are such single points on r²SCAN+rVV10's structures, and not those methods' own minima or saddles. RPBE has no dispersion term, so can put a state that dispersion binds, as it does a large adsorbed molecule, far too high.", "search": "Paths were searched with the potential PET-MAD (PET-MAD-S 1.6, learned from r²SCAN without spin), with D3(BJ) added. From 2 choices of reacting atoms it relaxed 240 poses with the bonds half made, tried to climb from 2 of them to saddles, and drove the bonds from 78 other starts, and found 0 paths. The choices were of these sorts: over two bonded atoms; over two atoms that aren't bonded. A path, or another reaction altogether, may exist. Beside those counts, a second search from 22 new starts, with another learned potential, offered DFT no further path. The lowest product was also sought by a second search, from new starts.", "zero_point_terms": "They are harmonic, from the vibrations of 19 atoms at and around the reacting bonds, with all the others held."}, "known_errors": ["This sort of step hasn't been checked against measurements. Where 17 saddles from the same search were set against experiments, mostly for small molecules on silicon and metals, r²SCAN+rVV10's energy from the gas was off by 0.38 eV on average (70% of their mean size), and too low in 16. In a related check of 14 measured bonds of H, O, Cl and I atoms to metals, r²SCAN+rVV10 overbound by a mean 12% (28% in the four with a halogen), where RPBE erred by 5%.", "In a random 44 steps with a whole barrier, a harder search from another seed moved that by a mean 0.04 eV (3%), and lowered no highest saddle by over 0.05 eV, but in two it found only a barrier 0.3 or 0.5 eV (5 or 48%) higher. Of eight with a partial or stray path, it lowered one by 1.05 eV (75% of those barriers' mean). Of 11 with no barrier, it gave a saddle in one. ", "Energies are electronic ones, extrapolated to no smearing, with no zero-point, thermal or entropy terms and no spin–orbit coupling. They hold for this slab and coverage, and the slab's size wasn't varied for this case."], "doubts": ["The full, ordered layer is an idealised ending."], "reacting_bonds": {"mechanism_searched": "The molecule's Br goes to Ti. Its H goes to OH, which leaves as H₂O.", "where_the_product's_search_began": "over two bonded atoms", "bonds_to_form": ["Ti73–Br113", "O85–H114"], "bonds_to_break": ["Br113–H114"], "bonds_free_to_break_or_stay": ["O85–Ti73", "O85–Ti76", "O85–Ti77"]}, "outcome": "No path for this step was found, so the barrier is unknown. The search ended thus: “The search with the potential found no path.” The product is the lowest that a separate search with the potential found, relaxed by DFT.", "values": [{"quantity": "barrier", "definition": "No path was found.", "eV": null}, {"quantity": "reaction energy", "definition": "The energy of the products apart less that of the reactants apart. It's negative where the step releases energy.", "eV": {"r²SCAN+rVV10": 0.11, "rev-vdW-DF2": 0.11, "RPBE": 0.18}, "agreement": "The slab's 2 methods with dispersion agree on the sign, and span 0.00 eV, or 0% of r²SCAN+rVV10's value. RPBE, without dispersion, has the same sign as r²SCAN+rVV10.", "zero_point_term_to_add_eV": {"r²SCAN+rVV10": 0.06}}], "states": {"about": "All of these are r²SCAN+rVV10's, unless a key names another method. An atom's number is its place in the cell, and a bonded neighbour is any atom within about 1.3 times the sum of the covalent radii, which at a saddle can be a mere contact. Stiff vibrations are the harmonic ones above 1300 cm⁻¹, of the atoms around the reacting bonds alone. Where a molecule has no bound empty level, its LUMO is a state of its box. A d band's centre is taken from 10 eV below the Fermi level to 5 eV above. The dipole is the whole cell's, and is positive where its positive end is on top.", "in_order": [{"state": "the surface before the step", "is": "a minimum", "lengths_Å": {"O85–Ti73": 2.13, "O85–Ti76": 2.13, "O85–Ti77": 2.13}, "stiff_vibrations_per_cm": [3809], "bonded_neighbours_Å": {"Ti73": "O99 1.97, O98 1.97, O85 2.13, N70 2.03, N72 2.12, N61 2.12", "Ti76": "O90 1.97, O100 1.97, O85 2.13, N63 2.03, N72 2.12, N64 2.12", "Ti77": "O87 1.97, O91 1.97, O85 2.13, N65 2.03, N61 2.12, N64 2.12", "O85": "H86 0.96, Ti73 2.13, Ti76 2.13, Ti77 2.13"}, "bader_charges_e": {"Ti73": 1.99, "Ti76": 1.99, "Ti77": 1.99, "O85": -1.31}, "work_function_eV": 3.53, "d_band_centres_from_the_fermi_level_eV": {"Ti73": 0.62, "Ti76": 0.62, "Ti77": 0.62}, "dipole_e_Å": 1.23}, {"state": "the arriving gas", "is": "a molecule of HBr", "lengths_Å": {"Br113–H114": 1.42}, "stiff_vibrations_per_cm": [2637], "bonded_neighbours_Å": {"Br113": "H114 1.42", "H114": "Br113 1.42"}, "bader_charges_e": {"Br113": -0.13, "H114": 0.13}, "homo_lumo_gap_eV": {"r²SCAN+rVV10": 6.8}}, {"state": "the surface after the step", "is": "a minimum", "lengths_Å": {"Ti73–Br113": 2.65}, "bonded_neighbours_Å": {"Ti73": "O99 1.98, O98 1.98, N70 2.05, N72 2.12, N61 2.13, Br113 2.65", "Ti76": "O90 1.98, O100 1.98, N63 2.05, N72 2.12, N64 2.12, Br113 2.65", "Ti77": "O87 1.98, O91 1.98, N65 2.05, N61 2.12, N64 2.12, Br113 2.65", "Br113": "Ti73 2.65, Ti76 2.65, Ti77 2.65"}, "bader_charges_e": {"Ti73": 1.9, "Ti76": 1.9, "Ti77": 1.9, "Br113": -0.62}, "work_function_eV": 3.93, "dipole_e_Å": 1.02, "other_bonds_since_the_reactants": "Ti76–Br113 and Ti77–Br113 formed"}, {"state": "the leaving gas", "is": "a molecule of H₂O", "lengths_Å": {"O85–H114": 0.96}, "stiff_vibrations_per_cm": [1641, 3810, 3913], "bonded_neighbours_Å": {"O85": "H114 0.96, H86 0.96", "H114": "O85 0.96"}, "bader_charges_e": {"O85": -1.13, "H114": 0.57}, "homo_lumo_gap_eV": {"r²SCAN+rVV10": 7.22}}]}, "structures": {"about": "Positions in Å of the reacting groups and the atoms that hold them, with the vacuum along +z. The minima and saddles are r²SCAN+rVV10's. The slab is periodic in its plane, so two bonded atoms may be printed a cell apart.", "the surface before the step": "N61 6.90 8.95 13.07; N63 9.49 4.47 13.07; N64 9.47 7.47 13.07; N65 9.49 10.46 13.07; N70 4.30 7.47 13.07; N72 6.90 5.98 13.07; Ti73 5.95 7.47 14.25; Ti76 8.66 5.90 14.25; Ti77 8.66 9.03 14.25; O85 7.76 7.47 15.38; H86 7.76 7.47 16.34; O87 7.76 10.45 15.27; O90 10.35 5.97 15.27; O91 10.35 8.96 15.27; O98 5.17 5.97 15.27; O99 5.17 8.96 15.27; O100 7.76 4.48 15.27", "the surface after the step": "N61 6.91 8.94 13.08; N63 9.49 4.47 13.06; N64 9.47 7.47 13.08; N65 9.49 10.46 13.06; N70 4.30 7.47 13.06; N72 6.91 5.99 13.08; Ti73 5.95 7.47 14.27; Ti76 8.66 5.90 14.27; Ti77 8.67 9.03 14.27; O87 7.76 10.50 15.26; O90 10.39 5.95 15.26; O91 10.39 8.98 15.26; O98 5.14 5.95 15.26; O99 5.14 8.99 15.26; O100 7.75 4.43 15.26; Br113 7.76 7.46 16.21"}, "run_times": ["search for the step's paths with the learned potential PET-MAD and D3(BJ), 2 runs (114 atoms): 4,941 to 11,958 s each on 16 vCPUs (AMD EPYC, Intel Xeon).", "starts for a second search with the learned potential PET-MAD and D3(BJ), 2 runs (114 atoms): 187 to 217 s each on 8 vCPUs (AMD EPYC, Intel Xeon).", "searches for saddles and their ends with a learned potential, and not DFT, 2 runs (114 atoms): 89 to 134 s each on one shared H100.", "search for the lowest product with the learned potential PET-MAD and D3(BJ) (114 atoms): 262 s on 16 vCPUs (AMD EPYC).", "r²SCAN+rVV10 relaxation, with the learned potential PET-MAD choosing the steps, 4 runs (111 to 112 atoms): 155 to 341 s each on 16 vCPUs (AMD EPYC, Intel Xeon, Intel Xeon 6975P-C).", "r²SCAN+rVV10 single point, with a search for lower electronic states, 4 runs (111 to 112 atoms): 724 to 1,464 s each on 16 vCPUs (AMD EPYC, Intel Xeon).", "r²SCAN+rVV10 relaxation of a molecule in the DFT code, with the learned potential PET-MAD choosing the steps, 2 runs (2 to 3 atoms): 13 to 18 s each on 8 vCPUs (AMD EPYC, Intel Xeon).", "r²SCAN+rVV10 single point of a molecule in the DFT code, with a search for lower electronic states, 2 runs (2 to 3 atoms): 16 to 17 s each on 8 vCPUs (AMD EPYC, Intel Xeon).", "first guesses at the step's saddles with the learned potential PET-MAD and D3(BJ) (114 atoms): 285 s on 16 vCPUs (AMD EPYC).", "relaxations with a learned potential, and not DFT (111 atoms): 18 s on one shared H100.", "checks of the proposed structures with the learned potential PET-MAD and D3(BJ) (114 atoms): 49 s on 8 vCPUs (AMD EPYC).", "relaxations with the learned potential PET-MAD and D3(BJ) (111 atoms): 50 s on 8 vCPUs (AMD EPYC).", "rev-vdW-DF2 single point of a molecule in the DFT code, with a search for lower electronic states, 2 runs (2 to 3 atoms): 10 to 11 s each on 8 vCPUs (AMD EPYC).", "RPBE single point of a molecule in the DFT code, with a search for lower electronic states, 2 runs (2 to 3 atoms): 6 s each on 8 vCPUs (AMD EPYC).", "rev-vdW-DF2 single point, with a search for lower electronic states, 2 runs (111 to 112 atoms): 254 to 437 s each on 16 vCPUs (AMD EPYC, Intel Xeon).", "RPBE single point, with a search for lower electronic states, 2 runs (111 to 112 atoms): 277 to 351 s each on 16 vCPUs (AMD EPYC).", "r²SCAN+rVV10 force constants by finite differences in the DFT code, 2 runs (111 to 112 atoms): 2,947 to 2,955 s each on 16 vCPUs (AMD EPYC, AMD EPYC 9R45).", "r²SCAN+rVV10 force constants by finite differences in the DFT code, 2 runs (2 to 3 atoms): 20 to 70 s each on 8 vCPUs (AMD EPYC, Intel Xeon)."]}